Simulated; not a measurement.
{"formula": "Pd2Pt7CuSb2", "space_group": "Cmmm", "property": "electric field gradients and quadrupole couplings", "method": {"name": "r²SCAN", "program": "our DFT code", "known_error": "These runs use's own PAW data, which differ from the ground state's."}, "notes": ["The gradients are for atoms at rest. Vzz is the tensor's principal value of largest size. A coupling is the size of eQVzz/h, for the isotope's tabulated quadrupole moment Q (Stone, IAEA, INDC(NDS)-0833, 2021). A site's number counts its element's sites in the structure's order.", "Spin–orbit coupling is left out, which can move the gradients at and beside Pt and Sb. In our tests it moved some heavy elements' by next to nothing, and Bi's in Bi₂Se₃ by over half."], "caution": "Some of these results are doubtful; see the notes after them.", "structure": {"cell": {"a": 5.536, "b": 5.69, "c": 12.367}, "sites": [["Pd", "4k", 0, 0, 0.315], ["Pt", "2a", 0, 0, 0], ["Pt", "4j", 0, 0.2482, 0.5], ["Pt", "8m", 0.25, 0.25, 0.1519], ["Cu", "2b", 0.5, 0, 0], ["Sb", "4l", 0, 0.5, 0.3118]], "relaxed_in": "r²SCAN", "starting_structure": "a calculated one from the Alexandria database"}, "values": {"sites": {"Pd": {"Vzz_1e21_V_per_m2": -7.77, "asymmetry": 0.03, "isotope": "105Pd", "quadrupole_coupling_size_MHz": 124, "highest_NQR_line_MHz": 37.2}, "Pt1": {"Vzz_1e21_V_per_m2": 4.68, "asymmetry": 0.8, "Vzz_axis": "along a (towards a neighbouring Cu)"}, "Pt2": {"Vzz_1e21_V_per_m2": 7.46, "asymmetry": 0.84, "Vzz_axis": "along c"}, "Pt3": {"Vzz_1e21_V_per_m2": -10.3, "asymmetry": 0.17, "Vzz_axis": "at 44° to its shortest bond (to Pt)"}, "Cu": {"Vzz_1e21_V_per_m2": 1.2, "asymmetry": 0.48, "isotope": "63Cu", "quadrupole_coupling_size_MHz": 6.39, "highest_NQR_line_MHz": 3.31}, "Sb": {"Vzz_1e21_V_per_m2": -2.04, "asymmetry": 0.45, "isotope": "121Sb", "quadrupole_coupling_size_MHz": 26.7, "highest_NQR_line_MHz": 7.73}}}, "ground_state": {"method": "r²SCAN", "program": "our DFT code", "energy_above_hull_meV_per_atom": 76, "magnetic_order": "none"}, "notes_on_the_results": {"notes": ["By Löwdin's projections in our DFT code, Pt1's d orbitals hold 8.99 electrons, and dxy + dx²−y² − (dxz + dyz)/2 − dz² is 0.00, with z along the axis of Vzz; Pt2's d orbitals hold 9.09 electrons, and dxy + dx²−y² − (dxz + dyz)/2 − dz² is +0.06, with z along the axis of Vzz; Pt3's d orbitals hold 9.04 electrons, and dxy + dx²−y² − (dxz + dyz)/2 − dz² is +0.04, with z along the axis of Vzz. These counts move charge from anions to cations, so they compare only between sites with like neighbours, and to about 0.03 electron. A positive imbalance makes Vzz more positive, but uneven p orbitals, which aren't counted, often outweigh it.", "The gradient at Pd, Pt1, Pt2 and Pt3 is what is left of large parts that cancel. In our repeats of gradients over 0.3 × 10²¹ V/m² that passed our other checks, our DFT code's and VASP's sizes differed by over a quarter at 3 of 36 sites of Pd.", "At Pd, Cu and Sb, a coarser mesh of k-points may change the gradient by up to a quarter, or by 0.04 × 10²¹ V/m² where it is small.", "We haven't compared a gradient at Pt1, Pt2 and Pt3 with measurement, so the known error doesn't cover it.", "Where the asymmetry is near 1, Vzz's sign and axis say little."]}, "run_times": {"this_property": ["Our DFT code, r²SCAN single point with electric field gradients (12 atoms, 972 k-points): 75 s on 4 vCPUs (Intel Xeon).", "Our DFT code, r²SCAN single point with electric field gradients on a coarser k-mesh as a check (12 atoms, 486 k-points): 76 s on 4 vCPUs (Intel Xeon).", "Our DFT code, r²SCAN single point (12 atoms, 486 k-points): 39 s on 16 vCPUs (Intel Xeon).", "Together these used 20 vCPU-minutes."]}}